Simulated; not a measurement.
{"formula": "BaSrSiSe4", "space_group": "P2_1/m", "property": "band gap under pressure", "method": {"name": "r²SCAN+rVV10, from cells of slightly less and more volume with the shape and atoms relaxed, at 0 K", "program": "dft", "known_error": "In our tests of r²SCAN on nine mostly stiff crystals without moments, the gap's dE/d ln V was on average 1.0 eV from the measured one and its dE/dP 7 meV per GPa, though a soft crystal's error per GPa can be many times that."}, "notes": ["The remaining notes are on the crystal's structure and ground state.", "The gap in r²SCAN+rVV10 is typically 20 to 30% too narrow, by our tests."], "caution": "Some of these results are doubtful; see the notes after them.", "values": {"gap_slope_with_pressure_meV_per_GPa": -26.1, "gap_slope_with_log_volume_eV": 0.82, "least_direct_gap_slope_with_log_volume_eV": 0.82, "hydrostatic_bulk_modulus_GPa": 31.3}, "structure": {"cell": {"a": 6.883, "b": 6.969, "c": 8.866, "beta": 108.6}, "sites": [["Ba", "2e", 0.2097, 0.25, 0.0447], ["Sr", "2e", 0.2775, 0.25, 0.5715], ["Si", "2e", 0.789, 0.25, 0.2159], ["Se", "2e", 0.5838, 0.25, 0.3724], ["Se", "2e", 0.6375, 0.25, 0.9456], ["Se", "4f", -0.0025, 0.0045, 0.7187]], "relaxed_in": "r²SCAN+rVV10", "starting_structure": "a calculated one, made by putting other elements into a structure from the Materials Project or the Crystallography Open Database and relaxing it with the learned potential PET-OMat"}, "ground_state": {"method": "r²SCAN+rVV10", "program": "dft", "energy_above_hull_meV_per_atom": 29, "band_gap_eV": 2.6, "magnetic_order": "none"}, "notes_on_the_results": {"notes": ["With 2% less and more volume (steps of 0.02 in ln V), and the shape and atoms relaxed, the pressure changes by +0.67 and −0.58 GPa, which is a bulk modulus of 31.3 GPa. Each 1% of volume changes a by 0.35%, b by 0.29% and c by 0.28%, and the angles too.", "The r²SCAN+rVV10 gap changes by −16 meV when squeezed and by +17 meV when stretched, so dE/d ln V is 0.82 eV and dE/dP is −26.1 meV per GPa.", "The gap stays direct, so the least direct gap has nearly the same slope.", "A slope of under 1 eV in the volume is within the method's error, so even its sign is unsure.", "The remaining notes are on the crystal's structure and ground state.", "The crystal lies 29 meV per atom above another structure of this formula, one from Alexandria in space group P2_1/m too but with its atoms arranged differently."]}, "run_times": {"this_property": ["r²SCAN+rVV10 relaxation in a fixed cell, 7 runs (14 atoms, 96 k-points): from 10 s (3 steps) to 49 s (5 steps) on 16 vCPUs, summing to 3.9 min.", "r²SCAN+rVV10 single point with band energies, 3 runs (14 atoms, 24 k-points): from 10 s to 13 s (both of those: bands at 49 k-points) on 16 vCPUs (Intel Xeon), summing to 34 s.", "Together these used 72 vCPU-minutes."]}}